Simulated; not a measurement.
{"property": "XPS core-level shifts at a defect", "host": "α-quartz SiO₂", "formula": "SiO2", "space_group": "P3_221", "defect": "Ge on a site of Si next to an interstitial O", "symbol": "Ge_Si–O_i(-2)", "charge": -2, "series": ["Core-level shifts of Ge in α-quartz SiO₂", "Core-level shifts of the host's atoms around a guest on a site of Si next to an interstitial O in α-quartz SiO₂"], "method": "Every value is calculated by DFT, and not measured, in the plane-wave PAW program VASP 6.6.1. The cell has 144 sites, on a lattice from r²SCAN in our DFT code, with one mean-value k-point, a cutoff of 410 eV, a finer grid for the density than usual and the PAW files Ge_d_GW, O and Si_GW. The start is the lowest state of this charge in an earlier search of many sites, shapes and spins, in r²SCAN and HSE06. Its relaxation is in the meta-GGA r²SCAN, as a closed shell. That state's bonds, charges and core levels are used to choose at most three atoms, within 5.5 Å of the defect. On that structure, r²SCAN, the screened hybrid HSE06 and the GGA PBEsol give each one's binding energy as the difference of two total energies (ΔSCF), without and with a whole core hole. Its electron leaves the cell, the valence electrons relax, and the atoms and the other core electrons are held. The hole has no spin, and there is no spin–orbit coupling. Such an energy holds a constant of the PAW file, so only its shift is given, from a reference in the same supercell. Our own code aligns each cell with the perfect one by its far atoms' core levels, and takes out the potential of a charged defect's images, as Kumagai and Oba's point charges (Phys. Rev. B 89, 195205) in the crystal's calculated static permittivity. Bader charges are from critic2, with the smooth valence density summed in the whole density's basins, so they can differ from all-electron ones. The warm-ups start from neutral atoms' density, which in a charged cell draws a harmless warning from VASP's mixer (BRMIX).", "definitions": "A positive shift is to a higher binding energy. It's that between two peaks of one sample, with one Fermi level, in the limit of few defects. A defect that moves the Fermi level also moves all the peaks together, which isn't counted. A charged defect's own potential is counted, with no screening by free carriers or by a nearby defect of the other sign. The initial-state part is from the Kohn–Sham core level in the ground state, and the screening part is the rest, which is negative where the electrons screen the hole better than at the reference. The final state is the one that an SCF with a closed shell reached, and there are no satellites, widths or intensities. Few atoms lie beside a dilute defect, so a shift doesn't show that its peak could be seen. A small v is a vacancy.", "lab_check": "This method missed its lab check, whose mark was a mean miss of 25%. On 36 shifts of a host's atom with one or two known bonds changed, r²SCAN's mean miss was 0.63 eV, or 56% of the measured shifts' mean size (59% in HSE06 and 52% in PBEsol). Of the 34 that were measured at 0.3 eV or more, it gave 33 the right sign and 1 almost no shift, but it gave the smaller shift of Si–H in silicon the wrong sign. All are lines of O, C, Si, Ge or As, so no metal's line was checked, and none was measured at a lone defect in a bulk crystal. They are of the same bond at a surface, at an interface or in a film, where its strain, screening and charge differ. Our shift was too large in 13 of the 14 where our defect was charged (mostly O–H), and too small in 15 of the 22 where it was neutral. On 6 shifts between two forms of a guest, mostly in heavily doped or implanted samples, r²SCAN's mean miss was 2.55 eV (89%), with every sign right. Most of that miss is from two shifts in SiO₂ between forms of opposite charge, which it made about 2.5 times too large.", "known_error": "In our tests in r²SCAN, a cell about twice as large moved 35 shifts at 16 charged defects by a mean 0.02 eV (1.5% of their mean size) and at most 0.08, and 12 shifts at 6 neutral ones by a mean 0.04 eV (6%) and at most 0.15, at a deep defect in silicon. A cutoff of 600 eV with harder PAW files for the light elements moved 20 shifts by a mean 0.01 eV (0.7%). Like atoms' core levels in the perfect cells differ by up to 0.04 eV, and mostly by under 0.01, so a shift of under 0.1 eV means little. Searching 61 defects again, with three times the random moves, found a lower state at 7 of their 183 stable charges (4%).", "notes": ["In our tests on a few gas molecules, the frozen core of this PAW file for Si made Si 2p shifts about 10% larger than all-electron ΔSCF's in PySCF with bonds to F or Cl, and about 20% with bonds to O."], "lines": [{"line": "Ge 2p", "atom": "Ge2", "which": "the defect's own Ge", "neighbours_in_r²SCAN": "5 O at 1.79 to 1.86 Å", "Bader_charge_in_r²SCAN_e": 2.54, "against": "the line of Ge_Si(0) in the same crystal", "shift_eV": {"r²SCAN": -3.25, "HSE06": -3.27, "PBEsol": -3.21}, "agreement_between_methods": "The three methods agree on the sign. They span 0.06 eV, or 2% of their mean size.", "parts_in_r²SCAN_eV": {"initial_state": -3.09, "screening": -0.16}, "alignment_and_images_included_in_r²SCAN_eV": -1.36, "reference_sites_in_r²SCAN": [{"neighbours": "4 O at 1.73 to 1.74 Å", "Bader_charge_e": 2.58}]}, {"line": "O 1s", "atom": "O3", "which": "part of the defect itself, on no site of O's own or sharing one", "neighbours_in_r²SCAN": "1 Si at 1.67 Å and 1 Ge at 1.86 Å", "Bader_charge_in_r²SCAN_e": -1.48, "against": "the line of O in the perfect crystal", "shift_eV": {"r²SCAN": -4.53, "HSE06": -4.55, "PBEsol": -4.39}, "agreement_between_methods": "The three methods agree on the sign. They span 0.16 eV, or 4% of their mean size.", "parts_in_r²SCAN_eV": {"initial_state": -3.79, "screening": -0.74}, "alignment_and_images_included_in_r²SCAN_eV": -1.41, "reference_sites_in_r²SCAN": [{"neighbours": "2 Si at 1.61 to 1.62 Å", "Bader_charge_e": -1.63}]}, {"line": "Si 2p", "atom": "Si4", "which": "the Si whose bonds the defect changes most, or one of several such, which is on or near a site of its own, 1.6 Å from the nearest part of the defect", "neighbours_in_r²SCAN": "5 O at 1.67 to 1.78 Å", "Bader_charge_in_r²SCAN_e": 3.24, "against": "the line of Si in the perfect crystal", "shift_eV": {"r²SCAN": -3.07, "HSE06": -3.1, "PBEsol": -3.02}, "agreement_between_methods": "The three methods agree on the sign. They span 0.08 eV, or 3% of their mean size.", "parts_in_r²SCAN_eV": {"initial_state": -2.74, "screening": -0.33}, "alignment_and_images_included_in_r²SCAN_eV": -1.41, "reference_sites_in_r²SCAN": [{"neighbours": "4 O at 1.61 to 1.62 Å", "Bader_charge_e": 3.26}]}], "structure_in_r²SCAN": {"shape": "One O lies between the sites, with 2 Si at 1.58 to 1.75 Å. One Ge lies 0.37 Å from a 4-fold site of Si, with 5 O at 1.79 to 1.86 Å. One O lies between the sites, with 1 Si at 1.67 Å and 1 Ge at 1.86 Å. A 2-fold site of O is empty, 1.11 Å from the O, 3.16 Å from the Ge and 1.39 Å from the O.", "largest_force_eV_per_Å": 0.03, "triplet_above_the_closed_shell_at_this_structure_and_k_point_eV": 5.44, "nearest_and_most_shifted_atoms": {"columns": "atom, x, y and z (Å from the defect's middle), Bader charge (e), and initial-state shift (eV; Ge 2p, O 1s and Si 2p) from its own site in the perfect crystal, or for one of the defect's own atoms from its reference", "rows": ["O1 -1.626 -0.131 0.852 -1.61 -3.21", "Ge2 2.199 -0.023 -0.442 +2.54 -3.09", "O3 0.343 -0.042 -0.471 -1.48 -3.79", "Si4 0.086 -0.307 1.156 +3.24 -2.74", "Si5 -2.534 -0.134 -0.437 +3.24 -2.16", "O6 1.858 -0.443 1.266 -1.42 -3.56", "O7 2.330 -1.182 -1.824 -1.50 -2.36", "O8 2.225 1.577 -1.293 -1.49 -2.49", "O9 4.036 0.069 -0.151 -1.50 -2.62", "O10 0.003 0.895 2.344 -1.62 -2.55", "O11 -0.171 -1.787 1.941 -1.62 -2.51", "O12 -3.945 -0.732 0.106 -1.63 -1.94", "O13 -2.840 1.346 -1.082 -1.63 -1.59", "O14 -2.222 -1.077 -1.726 -1.63 -1.69", "O15 0.207 0.911 -3.093 -1.63 -1.70", "Si16 1.163 2.019 -2.403 +3.24 -1.85"]}, "references": {"Ge_Si(0)": "One Ge lies on a 4-fold site of Si, with 4 O at 1.73 to 1.74 Å."}, "primitive_cell_Å": ["4.9192 0.0000 0.0000", "-2.4596 4.2602 0.0000", "0.0000 0.0000 5.4160"], "supercell_matrix": [[-2, 1, 0], [-2, -3, 0], [2, 1, 2]], "nearest_image_Å": 13}, "run_times": ["r²SCAN relaxation in VASP, with core levels and a triplet's single point, 2 runs (144 to 145 atoms): 823 to 1,355 s each on 16 vCPUs (AMD EPYC).", "r²SCAN relaxation of the perfect cell in VASP, with core levels (144 atoms): 308 s on 16 vCPUs (AMD EPYC).", "r²SCAN single point in VASP, and its Bader charges in critic2, 3 runs (144 to 145 atoms): 304 to 444 s each on 16 vCPUs (AMD EPYC, Intel Xeon).", "r²SCAN single points without a core hole and with each, in VASP, from a semilocal warm-up, 4 runs (144 to 145 atoms): 367 to 790 s each on 16 vCPUs (AMD EPYC).", "HSE06 single point without a core hole, in VASP, from a semilocal warm-up, 3 runs (144 to 145 atoms): 564 to 758 s each on 16 vCPUs (AMD EPYC, Intel Xeon).", "HSE06 single point with a core hole, in VASP, from a semilocal warm-up, 6 runs (144 to 145 atoms): 616 to 1,145 s each on 16 vCPUs (AMD EPYC).", "PBEsol single points without a core hole and with each, in VASP, from a semilocal warm-up, 4 runs (144 to 145 atoms): 124 to 301 s each on 16 vCPUs (AMD EPYC).", "PBEsol single point without a core hole, in VASP, from a semilocal warm-up (144 atoms): 79 s on 16 vCPUs (Intel Xeon)."]}